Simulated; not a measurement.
{"formula": "Ba3AsP", "space_group": "Cmmm", "property": "refractive index and optical absorption", "method": {"name": "r²SCAN+rVV10 by independent particles, moved to HSE06's gap, without excitons, local fields, phonons or spin–orbit coupling", "program": "dft", "known_error": "In our tests on 54 crystals with direct gaps over 1.2 eV, it missed the refractive index measured below the gap by 3% on average, while Abbe numbers were about a quarter too high, and absorption near the edge was often only half the measured."}, "caution": "Some of these results are doubtful; see the notes after them.", "structure": {"cell": {"a": 10.661, "b": 15.816, "c": 4.54}, "sites": [["Ba", "4i", 0, 0.3544, 0], ["Ba", "8q", 0.1842, 0.1148, 0.5], ["As", "2a", 0, 0, 0], ["As", "2c", 0.5, 0, 0.5], ["P", "4e", 0.25, 0.25, 0]], "relaxed_in": "r²SCAN+rVV10", "starting_structure": "a calculated one from the Alexandria database"}, "values": {"refractive_index_at_long_wavelengths": 2.91, "electronic_permittivity": 8.48, "refractive_index_at_589_nm": 3.08, "refractive_index_at_589_nm_by_polarisation": {"along a": 2.94, "along b": 3.13, "along c": 3.17}, "birefringence_at_long_wavelengths": 0.195, "birefringence_at_589_nm": 0.23, "abbe_number": null, "onset_of_direct_absorption_at_1_per_μm_eV": 0.7, "onset_above_band_gap_eV": 0.05, "onset_of_direct_absorption_at_10_per_μm_eV": 1.74, "direct_absorption_at_589_nm_per_μm": 15, "efficiency_of_an_ideal_solar_cell_0.5_μm_thick_by_direct_absorption_percent": 19.4}, "ground_state": {"method": "r²SCAN+rVV10", "program": "dft", "energy_above_hull_meV_per_atom": 113, "magnetic_order": "none"}, "notes_on_the_results": {"notes": ["Every transition is moved up by 0.30 eV, which makes the least direct gap 0.65 eV, as in HSE06. That is also its band gap.", "The transition across r²SCAN+rVV10's least direct gap, at Γ, is weak: its Kane energy 2|p|²/m is 0.57 eV, as a mean over polarisations (0.00 along a, 0.00 along b and 1.7 along c). The first transition at that point whose mean Kane energy is 1 eV or more lies 0.46 eV higher.", "Some polarisation reaches 1 per μm at 0.65 eV, and at 1.19 eV all of them do, a spread of 0.54 eV. By axis, it is first reached at 1.19 eV along a, 1.12 eV along b and 0.65 eV along c.", "Up to 8 eV, the mean ε₂, smoothed by 0.1 eV, has a peak of 10 at 3.2 eV.", "Light of 589 nm lies above the direct gap, so the index there is the real part of a complex one, which we haven't tested and which can change fast with the wavelength. The mean index rises by 0.0396 from 656 to 486 nm, for an Abbe number of 52.4, which doesn't count, since the crystal absorbs at or near those wavelengths.", "Sunlight (AM1.5G) offers 61.1 mA/cm² above the band gap of 0.65 eV, of which a film 500 nm thick on a mirror, with no reflection at its front, absorbs 56.4. With only the radiative loss of a perfect absorber with that gap, a film's efficiency would be 19.4%.", "The onsets share the error of HSE06's gap. In our tests on 27 semiconductors to which it gave under 1 eV, HSE06 missed the measured gap by 0.2 eV on average.", "The remaining notes are on the crystal's structure and ground state.", "In r²SCAN+rVV10, a gap as narrow as this crystal's is often half the real one, or less."]}, "run_times": {"this_property": ["HSE06 single point with band energies (10 atoms, 54 k-points, bands at 6 k-points): 27 s on 16 vCPUs (Intel Xeon).", "r²SCAN+rVV10 single point with independent-particle optics (10 atoms, 96 k-points, 24-point k-mesh for the optics, 145 bands, k·p interpolation between the k-points): 69 s on 4 vCPUs (AMD EPYC).", "r²SCAN+rVV10 single point with independent-particle optics (10 atoms, 96 k-points, 1 k-point for the optics, 45 empty bands): 41 s on 4 vCPUs (AMD EPYC).", "Together these used 15 vCPU-minutes."]}}